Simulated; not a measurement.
{"fragment": "SiHF2", "formula": "SiHF2", "face": "ZrSi₂(021)", "about": "Part of a network of reactions for the thermal atomic layer deposition of ZrSi2 on itself. The slab was cut from the crystal at rev-vdW-DF2's lattice (a = 3.698, b = 14.789, c = 3.674 Å), and is 8.9 Å thick, with its lowest 56% of atoms held and Si outermost. In rev-vdW-DF2 it had the lowest surface energy, by only 2.8%, of 36 endings of 9 low-index faces that aren't polar, each in its smallest cell, at chemical potentials midway between those of the film's equilibria with its two neighbouring solids. In rev-vdW-DF2's tests of this slab with Cl, CO and an adatom, a finer k-mesh than the energies' moved an energy of adsorption by up to 0.02 eV (1.3%), a wider cell (where the site was the same) by 0.03 eV (2.3%), and more held layers by 0.10 eV (7.1%), where the percentages are of those energies' mean size. By rev-vdW-DF2's static energies this ending would take up more Si even at the film's Si-poor limit, so a lone fragment here binds to a face that would probably be partly covered.", "method": "Plane-wave PAW DFT. rev-vdW-DF2 made the structures and vibrations, from starts that learned potentials proposed, and r²SCAN+rVV10, optB88-vdW and RPBE are single points on those structures. optB88-vdW is close kin to rev-vdW-DF2, so their agreement shows little, and RPBE has no dispersion, so it binds large fragments too weakly. A star marks what is adsorbed. Each fragment is alone in its cell on a clean face, where a film that grows is crowded and rough. Energies are electronic, with no zero-point energy unless they say so. The slab is Zr18Si36, with its lowest 30 atoms held, in a cell of 0.92 nm² by 25 Å, with a dipole correction. Its k-mesh is 2×2 shifted for structures and 3×3 for energies, which are extrapolated from a Gaussian smearing of 0.2 eV. Each energy had a search for lower electronic states. rev-vdW-DF2's also tested for a magnet, and the other methods have spin only where it found one. Free molecules and solids were relaxed in rev-vdW-DF2 too, in cells and meshes of their own, and each method has one cutoff for them and the slab. Atoms count as bonded within 1.22 times the sum of their covalent radii plus 0.1 Å, and hollows of different stacking aren't told apart. Wavenumbers are with the slab held still, so by the reduced mass the stretch of a bond to one of its atoms is too low, by up to about half where that atom is much the lighter.", "search": "The learned potential PET-MAD relaxed 112 starts, which were made by docking it at random sites. It then tried 64 changes to the lowest. Another learned potential relaxed 144 more starts. DFT relaxed 5 of the proposed structures.", "known_errors": ["Against 9 binding energies of H, O and small molecules on Ru, Rh and Ir, derived from measurements, the mean absolute error was 0.33 eV (29% of the mean size) in rev-vdW-DF2, 0.49 (43%) in r²SCAN+rVV10, 0.33 (29%) in optB88-vdW and 0.29 (25%) in RPBE. In rev-vdW-DF2, all of them were too strong. RPBE's error is mostly that of NH₃ and two alkanes, which it binds too weakly or not at all. In rev-vdW-DF2, 7 differences between them of over 0.2 eV (0.61 on average) were 25% off, and 100% had the right sign. So rev-vdW-DF2 missed our pass mark (0.2 eV and 25%, with differences under 50% off and 85% right in sign). Trends between faces are barely tested. No measured case had a halogen, a precursor or a large ligand, or was on Mo or a compound.", "A random 75 early fragments were searched again, about three times as hard and from another seed. In rev-vdW-DF2 that found a state over 0.1 eV lower (3% of a mean formation energy) in 6 of them, by at most 0.8 eV. The larger ones among them had had about 50 to 65 starts on PET-MAD, where later ones have 112."], "first_starts_that_became_something_else_on_PET-MAD": {"SiHF* + F*": 5, "SiF2* + H*": 1}, "formation_energy_eV": {"reaction": "2 HF(g) + SiH4(g) → SiHF2* + 2.5 H2(g)", "rev-vdW-DF2": -3.37, "r²SCAN+rVV10": -3.61, "optB88-vdW": -3.45, "RPBE": -2.62, "range": "0.99 eV, 30% of their mean size (0.24 eV without RPBE)", "signs": "agree"}, "in_rev-vdW-DF2": {"bonded": "Si to 1 Si and 1 Zr; H to 1 Zr", "bonds_to_the_slab_Å": {"Si2–Si(s)": [2.3], "Si2–Zr(s)": [2.96], "H3–Zr(s)": [2.14]}, "own_bonds_Å": {"F1–Si2": 1.6, "Si2–H3": 1.56, "Si2–F4": 1.6}, "bader_charge_e": -0.44, "bader_charges_e": {"F1": -0.85, "Si2": 1.94, "H3": -0.68, "F4": -0.85}, "work_function_eV": {"clean": 4.95, "with_it": 5.18}, "d_band_centre_of_the_bonded_atoms_when_clean_eV": 1.31, "largest_move_of_a_slab_atom_Å": 0.22, "wavenumbers_cm-1": "41 86 95 151 168 299 353 676 827 892 1127 1769", "poses_and_their_eV_above_it_on_the_structures_mesh": [["Si to 1 Si and 1 Zr; H to 1 Zr", 0.0], ["Si to 1 Si and 1 Zr; F to 1 Zr", 0.01], ["Si to 1 Si and 1 Zr; H to 1 Zr", 0.25], ["Si to 2 Si and 2 Zr; H to 1 Zr; F to 1 Zr", 0.37]], "structure_Å": "F1 0.00 0.00 2.35; Si2 0.58 1.15 1.41; H3 -0.68 2.00 1.07; F4 1.43 2.13 2.35; Zr(s) -0.78 2.06 -1.06; Si(s) 1.59 0.47 -0.54"}, "run_times": ["a search for a fragment's poses with the learned potential PET-MAD (58 atoms): 263 s on 16 vCPUs (AMD EPYC).", "relaxations with a learned potential, and not DFT (58 atoms): 28 s on one shared H100.", "rev-vdW-DF2 relaxation of a slab, 6 runs (54 to 58 atoms): 18 to 69 s each on 16 vCPUs (AMD EPYC, Intel Xeon).", "rev-vdW-DF2 single point on a slab, with a search for lower electronic states, 4 runs (54 to 58 atoms): 11 to 122 s each on 16 vCPUs (AMD EPYC).", "r²SCAN+rVV10 single point on a slab, with a search for lower electronic states, 2 runs (54 to 58 atoms): 105 to 124 s each on 16 vCPUs (Intel Xeon).", "optB88-vdW single point on a slab, with a search for lower electronic states, 2 runs (54 to 58 atoms): 49 to 50 s each on 16 vCPUs (Intel Xeon).", "RPBE single point on a slab, with a search for lower electronic states, 2 runs (54 to 58 atoms): 16 to 40 s each on 16 vCPUs (AMD EPYC, Intel Xeon).", "rev-vdW-DF2 force constants of an adsorbate by finite differences in the DFT code (58 atoms): 435 s on 16 vCPUs (Intel Xeon)."]}